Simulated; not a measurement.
{"formula": "ScMg2Hf", "space_group": "P4mm", "property": "orbital make-up of the electronic states", "method": {"name": "r²SCAN, with Löwdin's projections of the states", "program": "our DFT code", "known_error": "In our tests on 61 crystals, our DFT code and VASP agreed within 0.05 eV on a centre and 1 point on a share nine times in ten, but another choice of orbitals often changes a share by 10 to 60% of itself, and typically moves a centre by 0.1 eV, or by 0.3 for an early metal's d and 0.7 for a metal's p."}, "notes": ["Our DFT code projects the states on free atoms' orbitals, made orthogonal by Löwdin's method, and our own script averages over energy, so counts and shares are approximate.", "A shell's centre is the mean energy of the middle 80% of its filled states, over all its element's atoms, and its marks are the means around their 10% and 90% points. Its count includes its share of the bonds, so a formally empty shell has one too.", "Energies are from the Fermi level, and states are counted down to −17 eV. A shell may have gaps between its marks, so its centre is a mean and needn't be a level. Weight in a distant band can pull a mark far out, and the centre too.", "Densities of states are of both spins, and are converged to about 5%, except beside narrow peaks and in dips. Those at the Fermi level are averaged over about 0.1 eV, so beside a steep edge they take in its tail.", "The d shell of Sc is wide enough to take in part of the neighbours' states, so its weight in the filled states and at the Fermi level can be too high.", "These states are calculated without spin–orbit coupling, which would split Hf 5d."], "caution": "Some of these results are doubtful; see the notes after them.", "structure": {"cell": {"a": 3.212, "c": 8.804}, "sites": [["Sc", "1a", 0, 0, 0], ["Mg", "1a", 0, 0, 0.4919], ["Mg", "1b", 0.5, 0.5, 0.7348], ["Hf", "1b", 0.5, 0.5, 0.2384]], "relaxed_in": "r²SCAN", "starting_structure": "a calculated one from the Alexandria database"}, "values": {"filled_shells": {"Sc 3d": {"electrons_per_atom": 2.0, "centre_eV": -0.97, "lower_mark_eV": -2.3, "upper_mark_eV": -0.3}, "Hf 5d": {"electrons_per_atom": 3.4, "centre_eV": -1.15, "lower_mark_eV": -2.7, "upper_mark_eV": -0.4}}, "states_at_the_fermi_level_per_eV_per_atom": 0.37, "mean_states_per_eV_per_atom_in_ranges_from_the_fermi_level": {"−1.5 to 0 eV": 0.89, "−0.3 to 0 eV": 0.56, "0 to 0.3 eV": 0.3, "0 to 1.5 eV": 0.7}, "shares_at_the_fermi_level_percent": {"Sc 3d": 33, "Hf 5d": 27, "the rest": 40}, "states_at_the_fermi_level_per_eV_per_atom_of_its_element": {"Sc 3d": 0.49, "Hf 5d": 0.4}}, "ground_state": {"method": "r²SCAN", "program": "our DFT code", "energy_above_hull_meV_per_atom": 0, "magnetic_order": "none"}, "notes_on_the_results": {"notes": ["Within 1.5 eV of the Fermi level the density of states, per eV and atom and averaged over about 0.1 eV, is highest (1.54) at −0.55 eV. It stays above half of that from −0.97 to −0.33 eV. Within 1.5 eV of the Fermi level it is lowest (0.23) at +0.35 eV.", "The rest of the states lies in shells that aren't named, such as most elements' outer s, or in no orbital, as between the atoms. At the Fermi level it is so large that the named shells are a poor description. Most metals' empty p shells aren't projected on, so their neighbours' counts and shares take in part of that weight."]}, "run_times": {"this_property": ["Our DFT code, r²SCAN single point with density of states (4 atoms, 484 k-points, 3,200-point k-mesh for the density of states): 39 s on 4 vCPUs (AMD EPYC)."]}}